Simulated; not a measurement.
{"formula": "CdMnBr4", "space_group": "R-3m", "property": "Bader charges", "method": {"name": "r²SCAN+U+rVV10 (U = 1.7 eV on Mn), with Bader's analysis of the density", "program": "our DFT code", "known_error": "In our tests on over 100 crystals, our DFT code's and VASP's mean charges of an element differed by 0.01 e in the median, and by about 0.3 e at most, in perchlorates, where our DFT code's match a calculation with all the electrons."}, "notes": ["Sites are numbered by element in the order of the structure's list, and are given only where an element's atoms differ by 0.05 e or more.", "A Bader charge is not an oxidation state: in a salt it's usually smaller, and in an alloy it also counts how the atoms share the space.", "Our own script averages the atoms' charges, and gives any maximum of the density on a bond between two like atoms of a non-metal or metalloid to those atoms.", "The remaining notes are on the crystal's structure and ground state.", "In our tests on five chlorides and bromides, the gap in r²SCAN with a U was up to 1.5 eV too narrow.", "r²SCAN+U+rVV10 can choose the wrong magnetic order, or give one to a crystal that really has none."], "caution": "The crystal's structure or ground state is in some doubt; see the notes after the results.", "structure": {"cell": {"a": 3.92, "c": 37.673}, "sites": [["Cd", "3a", 0, 0, 0], ["Mn", "3b", 0, 0, 0.5], ["Br", "6c", 0, 0, 0.2063], ["Br", "6c", 0, 0, 0.3757]], "relaxed_in": "r²SCAN+U+rVV10 (U = 1.7 eV on Mn)", "starting_structure": "a calculated one, made by putting other elements into a structure from the Materials Project or the Crystallography Open Database and relaxing it with the learned potential PET-OMat"}, "values": {"mean_charges_e": {"Cd": 1.07, "Mn": 1.36, "Br": -0.61}, "charges_of_unlike_sites_e": {"Br1": -0.68, "Br2": -0.54}, "mean_basin_volumes_Å3": {"Cd": 16.6, "Mn": 12.4, "Br": 34.4}}, "ground_state": {"method": "r²SCAN+U+rVV10", "program": "our DFT code", "energy_above_hull_meV_per_atom": 3, "magnetic_order": "ferromagnetic", "kind_of_order_is_decided_in_this_method": false}, "notes_on_the_results": {"notes": ["The remaining notes are on the crystal's structure and ground state.", "The magnetic order is undecided, since the lowest states are too close to rank with confidence.", "The gap depends on the order: in r²SCAN+U+rVV10 and on the same k-points, another state, with opposed spins and no net moment, has a gap that is 0.07 eV wider."]}, "run_times": {"this_property": ["Our DFT code, r²SCAN+U+rVV10 single point with Bader charges (6 atoms, 338 k-points, spin-polarised): 58 s on 4 vCPUs (Intel Xeon)."]}}